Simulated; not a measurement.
{"formula": "BeAl2O4", "space_group": "Pnma", "property": "the elastic constants, and the bulk, shear and Young's moduli", "method": {"name": "small strains, starting from the crystal as relaxed in revPBE", "program": "our DFT code", "run_in": "revPBE", "as_run": ["Our DFT code strained the relaxed crystal, in revPBE."], "in_general": "The cell is strained slightly along each independent direction, its atoms are relaxed, and the elastic constants are read from the stresses, in the ground state's own method and magnetic order. The moduli are Hill's means for a dense polycrystal at 0 K. They say how a perfect crystal gives at first, and nothing of when it yields or breaks. Our DFT code, VASP or ABINIT gives the forces and stresses, and our own scripts fit the constants to them. Outside our DFT code they also relax the atoms, and they correct VASP's stress for its cutoff."}, "notes": ["Our DFT code strained the relaxed crystal, in revPBE."], "structure": {"cell": {"a": 9.559, "b": 5.561, "c": 4.489}, "sites": [["Be", "4c", 0.0924, 0.25, 0.4328], ["Al", "4a", 0, 0, 0], ["Al", "4c", 0.2728, 0.25, 0.9949], ["O", "4c", 0.0905, 0.25, 0.7868], ["O", "4c", 0.4335, 0.25, 0.241], ["O", "8d", 0.1629, 0.0162, 0.2577]], "relaxed_in": "revPBE", "starting_structure": "a measured one from the Crystallography Open Database"}, "values": {"bulk_modulus_in_GPa": 204, "shear_modulus_in_GPa": 140, "Young's_modulus_in_GPa": 343}, "notes_on_the_results": {"notes": ["Elastic constants in GPa (atoms relaxed under strains of about 1%, x along a and y in the plane of a and b): C₁₁ = 385, C₁₂ = 111, C₁₃ = 92.1, C₂₂ = 409, C₂₃ = 87.0, C₃₃ = 467, C₄₄ = 129, C₅₅ = 132, C₆₆ = 123.", "A polycrystal, by Hill's mean: bulk modulus 204 GPa, shear modulus 140 GPa, Young's modulus 343 GPa, Poisson's ratio 0.22."]}, "run_times": {"this_calculation": ["Our DFT code, revPBE relaxation in a fixed cell for the elastic constants, 6 runs (28 atoms, 80 k-points): from 18 s to 41 s (both of those: 6 steps) on 16 vCPUs (Intel Xeon), summing to 2.5 min."]}}